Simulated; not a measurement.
{"formula": "Ba2In5P5", "space_group": "Pnma", "property": "self-trapping of a carrier as a small polaron", "of": {"carrier": "hole"}, "method": {"name": "r²SCAN+rVV10 supercell at one k-point, searched from several distortions in PBEsol, with the carrier's self-interaction avoided by taking its energy from an orbital of the distorted, neutral cell and its forces from a run with a twentieth of it", "program": "VASP 6.6.1, with our DFT code for the permittivities", "known_error": "In 34 cases in oxides and halides, of which only three were free holes, it agreed with measurement on whether a carrier traps itself."}, "notes": ["Only a few of the crystal's bonds and sites were distorted, so a trap elsewhere isn't ruled out."], "caution": "The crystal's structure or ground state is in some doubt; see the notes after the results.", "values": {"trapping_energy_eV": 0.0}, "structure": {"cell": {"a": 17.316, "b": 4.17, "c": 17.519}, "sites": [["Ba", "4c", 0.0196, 0.25, 0.1216], ["Ba", "4c", 0.0415, 0.25, 0.63], ["In", "4c", 0.1576, 0.25, 0.3102], ["In", "4c", 0.1717, 0.25, 0.9412], ["In", "4c", 0.2897, 0.25, 0.6258], ["In", "4c", 0.3134, 0.25, 0.2767], ["In", "4c", 0.3298, 0.25, 0.9725], ["P", "4c", 0.084, 0.25, 0.4412], ["P", "4c", 0.1046, 0.25, 0.8088], ["P", "4c", 0.3025, 0.25, 0.1249], ["P", "4c", 0.3849, 0.25, 0.5116], ["P", "4c", 0.3917, 0.25, 0.7353]], "relaxed_in": "r²SCAN+rVV10", "starting_structure": "a measured one from the Crystallography Open Database"}, "ground_state": {"method": "r²SCAN+rVV10", "program": "our DFT code", "energy_above_hull_meV_per_atom": 0, "magnetic_order": "none"}, "notes_on_the_results": {"notes": ["The supercell has 144 atoms, and its images lie 12.5 Å apart. In that cell, at one mean-value k-point, away from Γ, VASP relaxed five starting distortions with PBEsol, in which none bound the hole, and then the likeliest of them with r²SCAN+rVV10. In r²SCAN+rVV10, at that k-point, the undistorted cell's highest filled orbital is 50% on P, 41% on In and 8% on Ba, counting only what lies within spheres about the atoms.", "No self-trapped hole was found. From the likeliest starting structure it spread too far to count as localised in both functionals, even when the forces that it exerts on the atoms were artificially increased. So the trapping energy is given as 0. A large polaron, wider than the cell, isn't ruled out.", "A starting distortion around a single atom was calculated for P and In, and for no other element. A lower state may have been missed, since the starting structures covered one of the five sites of P.", "The remaining notes are on the crystal's structure and ground state.", "At its size, the gap in r²SCAN+rVV10 is typically 20 to 40% too narrow, by our tests, and can be under half the real one."]}, "run_times": {"this_property": ["Our DFT code, r²SCAN single point (48 atoms, 8 k-points): 37 s on 4 vCPUs (AMD EPYC).", "Our DFT code, r²SCAN single point (48 atoms, 40 k-points): 25 s on 16 vCPUs (AMD EPYC).", "Our DFT code, r²SCAN single point with band energies, 2 runs (48 atoms, 24 k-points): 30 s (bands at 5 k-points) and 77 s (bands at 68 k-points) on 16 vCPUs (AMD EPYC).", "Our DFT code, r²SCAN DFPT Γ-point phonons, permittivity and Born charges with their ground state (48 atoms, 40 k-points, further k-points of its own for the field's response): 27 min on 16 vCPUs (AMD EPYC).", "pydefect, finite-size charge corrections: 5 s on 4 vCPUs (Intel Xeon)."]}}